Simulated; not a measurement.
{"formula": "Zn3Al2Se6", "space_group": "R3", "property": "Seebeck coefficient against doping and temperature", "of": {"carriers": "holes"}, "method": {"name": "Boltzmann equation at a constant relaxation time, on r²SCAN's bands with spin–orbit coupling", "program": "The DFT code and BoltzTraP2 26.3.1", "known_error": "In our only tests with gaps over 1 eV in r²SCAN, on three oxides and TiCoSb, whose gaps reach 2.2 eV, it fell short of all 14 measured coefficients, typically by a third."}, "notes": ["BoltzTraP2 interpolated the bands from 127 k-points that symmetry leaves distinct, and misses further points near the edges by about 1 meV.", "Each mass is that of one parabolic band with as many holes and the same conductivity or Seebeck coefficient.", "The values without an axis are for grains of all orientations side by side.", "While one sign of carrier conducts, the coefficient depends on how the relaxation time changes with energy, and not on its length. The second set of values has scattering in proportion to the density of states, which in doped crystals missed measurements by more, nearly always falling short, and sometimes had the wrong sign.", "The highest power factor is sought among the dopings of 10¹⁷ to 10²¹ per cm³ that give the coefficient the carriers' own sign, and leave the Fermi level within 0.5 eV of the gap.", "Doping only moves the Fermi level in the static crystal's bands, which is crude at 10²¹ per cm³. Phonon drag and polarons are left out, and whether the crystal can be so doped or so heated isn't calculated.", "The remaining notes are on the crystal's structure and ground state.", "The gap in r²SCAN is typically 20 to 30% too narrow, by our tests."], "structure": {"cell": {"a": 6.871, "c": 19.322}, "sites": [["Zn", "9b", 0.0058, 0.3153, 0], ["Al", "3a", 0, 0, 0.1646], ["Al", "3a", 0, 0, 0.501], ["Se", "3a", 0, 0, 0.29], ["Se", "3a", 0, 0, 0.6267], ["Se", "3a", 0, 0, 0.9476], ["Se", "9b", 0.0031, 0.3348, 0.1273]], "relaxed_in": "r²SCAN", "starting_structure": "a calculated one, made by putting other elements into a structure from the Materials Project or the Crystallography Open Database and relaxing it with the learned potential PET-OMat"}, "values": {"net_doping_per_cm3": [1e+18, 1e+19, 1e+20, 1e+21], "seebeck_coefficient_microvolt_per_K": {"300 K": [557, 360, 176, 56], "600 K": [655, 457, 264, 104], "900 K": [711, 513, 318, 140]}, "seebeck_coefficient_with_scattering_by_density_of_states_microvolt_per_K": {"300 K": [497, 302, 127, 21], "600 K": [593, 396, 205, 52], "900 K": [648, 450, 255, 84]}, "seebeck_coefficient_by_axis_microvolt_per_K": {"a": {"300 K": [588, 392, 207, 67], "600 K": [690, 492, 297, 123], "900 K": [744, 546, 349, 164]}, "c": {"300 K": [548, 351, 166, 48], "600 K": [640, 442, 249, 92], "900 K": [694, 496, 300, 123]}}, "conductivity_over_relaxation_time_1e18_per_ohm_m_s": {"300 K": [0.026, 0.26, 2.5, 19], "600 K": [0.022, 0.22, 2.2, 18], "900 K": [0.019, 0.19, 1.9, 16]}, "conductivity_over_relaxation_time_by_axis_1e18_per_ohm_m_s": {"a": {"300 K": [0.0089, 0.089, 0.92, 11], "600 K": [0.0099, 0.099, 1.0, 11], "900 K": [0.01, 0.1, 1.0, 10]}, "c": {"300 K": [0.061, 0.6, 5.5, 36], "600 K": [0.047, 0.47, 4.5, 33], "900 K": [0.038, 0.38, 3.7, 29]}}, "fermi_level_below_the_valence_band_top_eV": {"300 K": [-0.11, -0.04, 0.03, 0.18], "600 K": [-0.27, -0.15, -0.02, 0.16], "900 K": [-0.46, -0.28, -0.09, 0.13]}, "conductivity_mass_in_electron_masses": {"300 K": [1.1, 1.1, 1.1, 1.5], "600 K": [1.3, 1.3, 1.3, 1.6], "900 K": [1.5, 1.5, 1.5, 1.7]}, "seebeck_mass_in_electron_masses": {"300 K": [1.6, 1.6, 1.7, 1.9], "600 K": [1.7, 1.7, 1.8, 1.9], "900 K": [1.8, 1.8, 1.8, 1.8]}, "highest_power_factor_over_relaxation_time_1e10_W_per_m_K2_s": {"300 K": 7.9, "600 K": 21, "900 K": 33}, "doping_at_that_power_factor_per_cm3": {"300 K": 2e+20, "600 K": 5e+20, "900 K": 8e+20}, "seebeck_coefficient_at_that_power_factor_microvolt_per_K": {"300 K": 144, "600 K": 143, "900 K": 159}, "gap_of_these_bands_eV": 2.31}, "ground_state": {"method": "r²SCAN", "program": "dft", "energy_above_hull_meV_per_atom": 21, "magnetic_order": "none"}, "notes_on_the_results": {"notes": ["The bands have a gap of 2.31 eV, against a gap of 2.37 eV without spin–orbit coupling.", "Within 0.3 eV of their top, the valence bands have maxima at a point near k = (0.06, 0.01, 0) (one valley, in one spin–orbit branch) and at Γ (one valley, 0.09 eV lower). Here k is in the reciprocal axes of the conventional cell. Valleys with a barrier of under 15 meV between them count as one. Where the coupling parts the spins, a valley that is named for a point may lie beside it."]}, "run_times": {"this_property": ["r²SCAN+SOC single point with band energies, 3 runs (11 atoms, 50 k-points): from 18 s (bands at 27 k-points) to 42 s (bands at 97 k-points) on 16 vCPUs (AMD EPYC), summing to 80 s.", "BoltzTraP2, band interpolation and Boltzmann transport (11 atoms, 14 bands, 127 irreducible k-points): 6 s on 4 vCPUs (Intel Xeon).", "BoltzTraP2, band interpolation and search for valleys (11 atoms, 14 bands, 127 irreducible k-points): 3 s on 4 vCPUs (Intel Xeon).", "Together these used 22 vCPU-minutes."]}}